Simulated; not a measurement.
{"series": "Exchange of SiH3 in SiH2(SiH3)2 with a co-reactant, in the gas", "what_changes": "the co-reactant", "about": "These values are gathered from the members' own records, and the series may have further members that aren't given here. A pair of members is compared in the methods that have both. The methods disagree on it if two put it in opposite orders, each by more than any stated margin, and it's otherwise too close to tell if one is within that margin. Signs are counted likewise. A percentage is null where the mean size is within the margin. Agreement between methods doesn't show that they're right.", "quantities": [{"quantity": "the reaction's enthalpy at 298 K, in kJ/mol", "methods_and_checks": ["Single points, in Gaussian bases, on PBE0-D3(BJ) structures, with shared vibrational and spin–orbit terms. CCSD(T) is in a triple-zeta basis, with MP2's correction to quadruple zeta. A member may never have been made. The check that follows covers only the members that are marked as within it. On 30 measured exchange enthalpies (nearly all the mean, per ligand, of replacing all of a centre's halides, methyls or hydrides with HF or water), ωB97M-V is off by a mean of 5 kJ/mol (11%), and passes the marks that were set beforehand."], "members": [{"member": "HF, which leaves F on the centre and gives H–SiH3", "ωB97M-V": -115.9, "PBE0-D3(BJ)": -92.0, "r²SCAN-D4": -108.4, "ωB97M(2)": -115.5, "CCSD(T)": -112.5}, {"member": "NH3, which leaves NH2 on the centre and gives H–SiH3", "ωB97M-V": -38.7, "PBE0-D3(BJ)": -20.4, "r²SCAN-D4": -28.2, "ωB97M(2)": -38.5, "CCSD(T)": -35.2}, {"member": "H2O, which leaves OH on the centre and gives H–SiH3", "ωB97M-V": -75.4, "PBE0-D3(BJ)": -53.9, "r²SCAN-D4": -66.7, "ωB97M(2)": -75.6, "CCSD(T)": -72.5}], "agreement": {"margin": 4.0, "all methods": {"on_each_member's_sign": {"agree": 3, "disagree": 0}, "on_each_pair's_order": {"agree": 3, "disagree": 0}}, "PBE0-D3(BJ) against ωB97M-V": {"on_each_member's_sign": {"agree": 3, "disagree": 0}, "on_each_pair's_order": {"agree": 3, "disagree": 0}, "mean_difference": 21.2, "mean_absolute_difference_as_percent_of_the_mean_size": 27.7, "mean_absolute_difference_in_changes_between_members_as_percent_of_their_mean_size": 7.3}, "r²SCAN-D4 against ωB97M-V": {"on_each_member's_sign": {"agree": 3, "disagree": 0}, "on_each_pair's_order": {"agree": 3, "disagree": 0}, "mean_difference": 8.9, "mean_absolute_difference_as_percent_of_the_mean_size": 11.6, "mean_absolute_difference_in_changes_between_members_as_percent_of_their_mean_size": 3.9}, "ωB97M(2) against ωB97M-V": {"on_each_member's_sign": {"agree": 3, "disagree": 0}, "on_each_pair's_order": {"agree": 3, "disagree": 0}, "mean_difference": 0.133, "mean_absolute_difference_as_percent_of_the_mean_size": 0.3, "mean_absolute_difference_in_changes_between_members_as_percent_of_their_mean_size": 0.8}, "CCSD(T) against ωB97M-V": {"on_each_member's_sign": {"agree": 3, "disagree": 0}, "on_each_pair's_order": {"agree": 3, "disagree": 0}, "mean_difference": 3.27, "mean_absolute_difference_as_percent_of_the_mean_size": 4.3, "mean_absolute_difference_in_changes_between_members_as_percent_of_their_mean_size": 0.8}}}, {"quantity": "the saddle point's enthalpy over the separate reactants at 298 K, in kJ/mol", "methods_and_checks": ["Single points, in Gaussian bases, on PBE0-D3(BJ) structures, with shared vibrational and spin–orbit terms. CCSD(T) is in a triple-zeta basis, with MP2's correction to quadruple zeta. A member may never have been made. The check that follows covers only the members that are marked as within it. A check on 9 measured activation energies (of β-hydride elimination from alkyls of B, Al and Ga, and of the decay of SiH4, Si2H6 and GeH4) missed its marks, as only 5 gave a saddle in PBE0. With ωB97M-V added for such saddles, 9 of the same cases give one, and ωB97M-V is off by a mean of 10 kJ/mol (6.3%), and most on Si2H6, whose saddle lies under its products. Its changes between like molecules are 83% off, and too few are clear for a verdict. Any complex of the two reactants isn't calculated here. Where a Lewis acid meets a base such as NH3 or H2O, the barrier from their complex can be higher by 100 kJ/mol or more."], "members": [{"member": "HF, which leaves F on the centre and gives H–SiH3", "ωB97M-V": 143.1, "PBE0-D3(BJ)": 140.0, "r²SCAN-D4": 127.5, "ωB97M(2)": 151.7, "CCSD(T)": 159.8}, {"member": "NH3, which leaves NH2 on the centre and gives H–SiH3", "ωB97M-V": 147.8, "PBE0-D3(BJ)": 138.8, "r²SCAN-D4": 143.2, "ωB97M(2)": 156.2, "CCSD(T)": 159.8}, {"member": "H2O, which leaves OH on the centre and gives H–SiH3", "ωB97M-V": 156.8, "PBE0-D3(BJ)": 151.2, "r²SCAN-D4": 147.6, "ωB97M(2)": 166.9, "CCSD(T)": 170.8}], "agreement": {"margin": 4.0, "all methods": {"on_each_member's_sign": {"agree": 3, "disagree": 0}, "on_each_pair's_order": {"agree": 2, "disagree": 0, "too_close_to_tell": 1}}, "PBE0-D3(BJ) against ωB97M-V": {"on_each_member's_sign": {"agree": 3, "disagree": 0}, "on_each_pair's_order": {"agree": 2, "disagree": 0, "too_close_to_tell": 1}, "mean_difference": -5.9, "mean_absolute_difference_as_percent_of_the_mean_size": 4.0, "mean_absolute_difference_in_changes_between_members_as_percent_of_their_mean_size": 43.1}, "r²SCAN-D4 against ωB97M-V": {"on_each_member's_sign": {"agree": 3, "disagree": 0}, "on_each_pair's_order": {"agree": 3, "disagree": 0}, "mean_difference": -9.8, "mean_absolute_difference_as_percent_of_the_mean_size": 6.6, "mean_absolute_difference_in_changes_between_members_as_percent_of_their_mean_size": 80.3}, "ωB97M(2) against ωB97M-V": {"on_each_member's_sign": {"agree": 3, "disagree": 0}, "on_each_pair's_order": {"agree": 3, "disagree": 0}, "mean_difference": 9.03, "mean_absolute_difference_as_percent_of_the_mean_size": 6.1, "mean_absolute_difference_in_changes_between_members_as_percent_of_their_mean_size": 12.4}, "CCSD(T) against ωB97M-V": {"on_each_member's_sign": {"agree": 3, "disagree": 0}, "on_each_pair's_order": {"agree": 2, "disagree": 0, "too_close_to_tell": 1}, "mean_difference": 14.2, "mean_absolute_difference_as_percent_of_the_mean_size": 9.5, "mean_absolute_difference_in_changes_between_members_as_percent_of_their_mean_size": 34.3}}}]}